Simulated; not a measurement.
{"formula": "ZnSe", "space_group": "F-43m", "property": "the optical frequencies, with the atoms that move in each", "method": {"name": "lattice dynamics at Γ, starting from the crystal as relaxed in r²SCAN+D3", "program": "our DFT code", "run_in": "r²SCAN+D3", "as_run": ["Our DFT code calculated the vibrations at Γ by perturbation theory in r²SCAN+D3, for the relaxed crystal."], "in_general": "The harmonic frequencies at the zone centre of the primitive cell are calculated in the ground state's own method and magnetic order, for a metal or an insulator. They leave out the longitudinal shift, anharmonicity and the rest of the zone, so they can't show that a crystal is stable. Against 15 or more crystals' measurements, r²SCAN's and HSE06's highest frequency was typically 2 or 3% off, more if soft. Our DFT code gives the force constants, or VASP the forces on displaced atoms, from which our own scripts take them. The scripts impose the crystal's symmetry and the acoustic sum rule, and find the modes."}, "notes": ["Our DFT code calculated the vibrations at Γ by perturbation theory in r²SCAN+D3, for the relaxed crystal."], "values": {"lowest_optical_vibration_at_Γ_in_cm⁻¹": 210, "highest_vibration_at_Γ_without_the_longitudinal_shift_in_cm⁻¹": 210}, "structure": {"cell": {"a": 5.635}, "sites": [["Zn", "4a", 0, 0, 0], ["Se", "4c", 0.25, 0.25, 0.25]], "relaxed_in": "r²SCAN+D3", "starting_structure": "a measured one from the Crystallography Open Database"}, "notes_on_the_results": {"notes": ["Optical vibrations at Γ in cm⁻¹: 210 (×3). Its kinetic energy is 55% Zn and 45% Se. In a polar crystal these are the transverse frequencies.", "Each element's frequency in cm⁻¹, if one of its atoms moved in every primitive cell, all in step, with the other atoms held, as a root mean square over sites and directions: Zn 155 and Se 141. That leaves out the forces between an atom and its own copies, the nearest 4.0 Å away, so an atom that moved alone could be far faster. The root mean square of all the frequencies at Γ, with the three acoustic ones as zero, is 149 cm⁻¹."]}, "run_times": {"this_calculation": ["Our DFT code, r²SCAN+D3 DFPT Γ-point phonons with their ground state (2 atoms, 7×7×7 k-mesh): 12 s on 4 vCPUs (Intel Xeon)."]}}